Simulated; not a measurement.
{"material": "amorphous Hf₇₉La₂₁ oxide", "nominal_atomic_percent": {"Hf": 27.29, "La": 7.25, "O": 65.46}, "how_its_cells_were_made": "The learned potential PET-MAD-S 1.6 cooled 6 melts of about 100 atoms (starting temperature 4300 to 4500 K) at 94 to 99 K/ps, with its pressure corrected to DFT's, to 45% of their starting temperature, and then to 300 K in a few ps. VASP, in r²SCAN+rVV10 without spin, then relaxed each glass's atoms and volume at 0 K. Springs kept the hot anions from pairing. So fast a quench leaves more disorder than a real glass has, and the composition may really crystallise or unmix.", "cell": "Number 5 of 6. One cell's values scatter about the glass's.", "atoms_in_the_cell": {"Hf": 27, "La": 8, "O": 66}, "structure": {"method": "A learned potential's quench, last relaxed in r²SCAN+rVV10 by our DFT code.", "cubic_cell_side_angstrom": 11.063, "positions_angstrom": {"Hf": [[1.98, 6.14, 3.44], [5.86, 5.22, 1.77], [8.44, 4.63, 9.73], [8.09, 1.0, 8.81], [5.71, 2.14, 2.53], [3.34, 5.35, 7.83], [4.92, 5.61, 4.73], [8.3, 9.25, 6.04], [2.39, 9.28, 1.06], [1.21, 8.25, 9.1], [10.69, 3.19, 4.26], [1.89, 0.58, 9.94], [4.78, 10.87, 8.97], [10.59, 6.81, 0.99], [5.62, 8.99, 3.07], [8.15, 0.51, 3.83], [8.75, 3.93, 1.86], [1.55, 0.49, 6.87], [2.49, 5.95, 0.07], [7.13, 10.8, 0.78], [8.08, 6.65, 3.89], [10.7, 3.0, 7.68], [10.87, 8.82, 4.0], [2.47, 3.36, 5.37], [10.39, 10.53, 0.76], [6.48, 6.26, 7.66], [2.65, 0.34, 3.79]], "La": [[10.98, 6.18, 6.62], [5.25, 7.94, 10.65], [5.25, 0.77, 5.86], [1.81, 2.69, 1.47], [8.6, 8.62, 9.34], [5.09, 3.1, 10.22], [7.76, 3.5, 5.75], [3.15, 8.54, 6.03]], "O": [[9.99, 7.29, 2.9], [6.97, 5.79, 5.53], [8.98, 2.05, 7.4], [1.58, 5.05, 1.62], [10.16, 4.66, 8.66], [4.64, 6.59, 6.55], [3.32, 4.59, 3.9], [6.3, 10.99, 2.74], [8.86, 10.8, 2.03], [3.49, 10.29, 10.4], [6.4, 10.02, 9.94], [9.85, 8.48, 0.32], [0.62, 2.2, 6.03], [7.32, 8.52, 4.21], [4.14, 8.74, 1.72], [5.86, 6.77, 3.24], [9.6, 10.18, 4.68], [9.47, 7.59, 5.36], [9.0, 4.56, 3.81], [0.54, 1.29, 8.5], [2.12, 6.96, 7.73], [0.69, 6.63, 10.4], [2.6, 0.07, 1.86], [4.14, 1.66, 3.62], [5.97, 4.15, 3.49], [8.8, 10.94, 10.49], [8.68, 10.36, 7.74], [6.11, 1.31, 8.37], [4.38, 6.14, 0.82], [3.14, 0.87, 8.24], [2.97, 1.36, 5.76], [7.34, 8.01, 7.32], [4.65, 3.5, 1.38], [10.54, 7.9, 8.24], [7.23, 4.42, 7.99], [9.63, 5.13, 0.36], [2.89, 7.85, 10.44], [3.59, 7.08, 4.18], [7.78, 2.2, 2.18], [1.5, 2.16, 3.73], [6.94, 4.32, 0.26], [0.43, 1.09, 0.3], [5.83, 1.25, 0.47], [6.68, 8.89, 1.27], [2.92, 4.65, 9.71], [4.74, 9.79, 7.39], [2.98, 2.01, 10.66], [1.55, 7.47, 1.79], [1.71, 4.26, 7.11], [1.12, 7.51, 4.81], [7.82, 5.86, 2.04], [0.95, 4.79, 4.58], [9.29, 1.88, 4.61], [1.7, 9.75, 7.83], [6.64, 1.89, 4.47], [4.22, 4.06, 6.32], [0.46, 9.76, 2.32], [9.99, 4.11, 6.1], [4.2, 10.01, 4.36], [0.94, 9.76, 10.56], [10.55, 3.18, 2.23], [1.43, 10.32, 5.11], [7.53, 6.54, 9.52], [8.4, 2.62, 9.94], [7.16, 10.73, 5.45], [4.95, 6.04, 8.97]]}}, "density": {"method": "The volume that VASP's r²SCAN+rVV10 gave after the learned potential's quench.", "known_error": "It was 4% from the measured density (root mean square) in 45 oxide glasses and dense films.", "g_per_cm3": 8.57}, "thermal_conductivity": {"method": "Calculated by the harmonic theory of Allen and Feldman, in r²SCAN+rVV10 without spin, by our plane-wave PAW DFT code. That relaxed the cell's atoms again at its volume, to 0.003 eV/Å, and found its force constants by perturbation theory, at 500 eV and Γ. They were interpolated to 4×4×4 wavevectors, with the long-ranged forces of the Born charges. A mode's diffusivity sums its couplings to the others by the heat flux, and we gave that sum's delta function a Gaussian's standard deviation of 1.1 meV, which is four spacings of the lower half of the modes. The modes have Bose–Einstein statistics, and the structure is frozen at every temperature. Anharmonicity, the long free paths of sound waves, any electrons' heat and a film's interfaces are left out.", "known_error": "It usually reads low, and it failed its check on films. For about 55 bulk oxide glasses at room temperature, it gave a median 0.8 of the measured value, and 0.65 to 1.1 for eight in ten. About a quarter of those were measured as diffusivities, which we multiplied by our own heat capacities. For 19 oxide and nitride films the median was 0.8 too, but that range was 0.5 to 1.6, and it predicted the changes between one laboratory's films no better than assuming none. In–Zn and In–Ga–Zn oxides read 0.45 to 0.75, and no oxide of Hf or Zr could be checked. Other temperatures are nearly unchecked, and the cold values can be much lower still, as Si₃N₄'s was at 100 K.", "at_300_k_w_per_m_k": 0.776, "along_x_y_and_z_at_300_k_w_per_m_k": [0.774, 0.761, 0.794], "by_temperature_w_per_m_k": {"100 K": 0.399, "150 K": 0.541, "200 K": 0.647, "250 K": 0.723, "300 K": 0.776, "400 K": 0.841, "500 K": 0.877, "600 K": 0.898}}, "dielectric_response": {"method": "Perturbation theory in r²SCAN+rVV10 by our DFT code, on a shifted 2×2×2 mesh, with the ions' part from the harmonic modes at Γ. One soft mode can dominate that part in a cell.", "known_error": "These weren't themselves checked against measurements. In 356 oxide cells both constants were a median 2% above those of a method in VASP, whose static constant erred by about 25% against measured oxides. That one was 1.6 to 1.8 times too high for five of nine films with much La or Zr, and only 0.4 to 0.6 of the four highest measured constants, those of Nb₂O₅, SrTa₂O₆, LaLuO₃ and a bismuth borate.", "electronic_dielectric_constant": 4.27, "static_dielectric_constant": 20.5, "mean_born_charges_e": {"Hf": 4.86, "La": 4.24, "O": -2.5}}, "run_times": ["r²SCAN+rVV10 relaxation, perturbation theory with a field and Allen–Feldman sums in our DFT code (101 atoms): 905 s on 16 vCPUs (AMD EPYC)."]}